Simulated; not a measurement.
{"material": "amorphous Sb₃₄As₂₀Se₄₆", "family": "selector and phase-change alloys", "design": {"base": "Se", "second": "Sb", "second_percent": 34, "third": "As", "third_percent": 20, "fourth": null, "fourth_percent": 0}, "nominal_atomic_percent": {"As": 20.0, "Sb": 34.0, "Se": 46.0}, "method": "One cell of this glass, which learned potentials quenched from the melt and DFT then relaxed. One cell's values scatter about the glass's. The melts were cooled under a load, which was chosen to bring six trial glasses near their measured densities. So fast a quench leaves more disorder than a real glass has, and the composition may really crystallise or unmix. VASP then calculated the cells in r²SCAN+rVV10 at one k-point, without spin. A learned potential proposes how the ions follow a strain or a field, and directions in which it slides are pinned. That can leave one cell's modulus a fifth too high. The moduli are Voigt's averages, an upper bound. Neighbours are counted within 0.4 Å of the sum of their covalent radii but not across four-membered rings, and their means are over the atoms. The mean bond length averages each kind of bond's median. The formation energy is from the elements' crystals and molecules, with no correction. The electrons' responses are plain r²SCAN's. The spectrum is of independent electrons on a finer mesh, with the empty bands raised by HSE06's shift. Tauc's line is fitted where α is 100,000 to 400,000 per cm. The index is at 1550 nm, from that spectrum alone. The index leaves out the defects' absorption, below the Tauc gap or under 0.25 eV in r²SCAN. A nearly gapless cell's index can be a fifth from the others'.", "check_against_measurements": {"summary": "Against measurements on chalcogenide films and glasses, this method's mean error, and its root-mean-square error in a change, were: density 3% low and 4% (32 cases, and 1 with no value); Young's modulus 14% low and 20% (32 cases); index 7% high and 11% (18 cases); dielectric constant κ 4% high and 24% (8 cases, and 2 with no value); Tauc gap 22% low and 29% (27 cases). Over amorphous materials of all sorts, they were 1% high and 2% for 50 bond lengths, and 1% high and 13% for 53 coordination numbers. Between like materials the Tauc gap did no better than predicting no change. There were too few cases to judge dielectric constant κ. No formation energy or thermal conductivity was compared.", "properties": {"density": {"bar": "met", "least_change_taken_as_resolved": "10%"}, "Young's modulus": {"bar": "missed, with an error in a change of 20%, against a bar of 13% and 44% for predicting no change", "least_change_taken_as_resolved": "22%"}, "refractive index": {"bar": "missed, with an error in a change of 11%, against a bar of 3.5% and 22% for predicting no change", "least_change_taken_as_resolved": "13%"}, "mean bond length": {"bar": "missed, with an error in a change of 2.7% among films, against a bar of 2% and 22% for predicting no change", "least_change_taken_as_resolved": "4%"}, "mean coordination number": {"bar": "missed, with an error in a change of 13% (15% among films), against a bar of 10% and 69% for predicting no change", "least_change_taken_as_resolved": "17%"}}, "failed": {"Tauc gap, between like materials": "an error in a change of 29%, against a bar of 9% and 24% for predicting no change"}}, "atoms_in_the_cell": {"As": 20, "Sb": 34, "Se": 46}, "density_g_per_cm3": 5.216, "youngs_modulus_gpa": 22.266, "mean_coordination": 2.72, "mean_bond_length_angstrom": 2.633, "formation_energy_ev_per_atom": -0.082, "static_dielectric_constant": 25.474, "refractive_index": 3.639, "tauc_gap_ev": 1.035, "bulk_modulus_gpa": 18.565, "shear_modulus_gpa": 8.563, "electronic_dielectric_constant": 12.311, "hse06_gap_between_levels_at_gamma_ev": 0.695, "failures": [], "structure_from_the_learned_potential": {"cubic_cell_side_angstrom": 14.229, "positions_angstrom": {"As": [[7.64, 12.291, 11.679], [2.888, 7.496, 3.887], [4.563, 13.366, 1.329], [5.396, 7.291, 3.906], [1.261, 6.924, 9.219], [5.989, 0.748, 14.218], [11.375, 1.191, 13.667], [4.035, 0.787, 3.078], [2.188, 4.686, 9.783], [14.223, 5.395, 2.416], [7.105, 11.295, 13.931], [12.168, 9.532, 11.986], [8.336, 10.05, 10.856], [9.276, 6.686, 1.505], [1.522, 8.228, 7.078], [12.769, 7.166, 11.648], [6.717, 9.453, 9.152], [1.852, 8.512, 10.924], [13.642, 9.274, 7.978], [0.311, 10.208, 10.028]], "Sb": [[2.168, 2.364, 7.155], [7.038, 1.709, 5.518], [1.372, 6.484, 13.174], [9.025, 13.16, 8.812], [0.908, 0.642, 0.396], [7.241, 3.295, 2.112], [11.288, 11.603, 6.335], [9.727, 11.568, 0.103], [4.856, 7.425, 10.306], [14.021, 3.854, 13.287], [9.771, 1.946, 11.541], [13.097, 13.352, 7.789], [6.184, 3.312, 11.032], [10.334, 6.107, 12.205], [0.599, 1.918, 10.642], [12.757, 6.861, 8.934], [8.821, 5.11, 8.718], [11.975, 9.546, 2.495], [10.404, 2.097, 6.561], [10.784, 8.035, 4.745], [7.384, 8.726, 13.026], [8.33, 8.458, 7.206], [9.799, 14.149, 3.333], [13.169, 1.366, 5.953], [5.518, 13.159, 10.208], [13.268, 4.653, 4.795], [2.555, 4.933, 3.103], [0.191, 10.282, 13.364], [5.629, 10.841, 3.413], [2.135, 11.81, 8.873], [0.529, 12.661, 3.358], [3.069, 8.571, 1.454], [12.023, 13.115, 12.358], [4.046, 13.191, 5.094]], "Se": [[3.474, 5.309, 11.666], [5.077, 2.85, 0.736], [4.845, 8.784, 12.496], [10.745, 4.623, 6.887], [5.852, 9.111, 5.431], [3.392, 5.978, 0.59], [3.647, 11.556, 10.959], [8.048, 3.266, 12.894], [1.446, 4.77, 5.735], [6.0, 3.784, 4.358], [4.84, 0.863, 12.157], [10.608, 9.022, 13.751], [5.988, 8.663, 1.943], [3.082, 10.71, 3.408], [0.214, 13.662, 11.586], [13.148, 7.194, 5.386], [10.825, 5.2, 0.382], [10.324, 10.904, 8.701], [3.194, 9.832, 7.509], [9.979, 7.579, 9.1], [13.483, 3.304, 1.509], [0.244, 8.323, 0.884], [7.097, 6.2, 7.006], [1.748, 1.35, 2.811], [2.09, 2.568, 13.293], [9.692, 10.957, 2.639], [1.526, 13.235, 5.742], [13.995, 2.942, 8.214], [11.306, 0.252, 9.345], [2.662, 0.991, 9.492], [3.828, 4.238, 8.136], [11.235, 4.001, 10.828], [4.933, 0.772, 6.817], [2.63, 12.968, 0.046], [10.019, 2.449, 3.962], [13.675, 10.45, 4.31], [9.465, 0.356, 0.662], [12.66, 0.032, 3.558], [9.81, 5.86, 3.71], [7.097, 5.722, 1.132], [6.345, 11.503, 8.073], [7.023, 0.136, 3.404], [9.218, 13.238, 6.159], [7.023, 6.154, 10.947], [7.556, 2.4, 9.04], [13.019, 12.034, 0.477]]}}, "structure_relaxed_by_dft": {"cubic_cell_side_angstrom": 14.344, "positions_angstrom": {"As": [[7.578, 12.343, 11.929], [2.958, 7.529, 3.795], [4.483, 13.563, 1.37], [5.508, 7.319, 3.83], [1.106, 6.635, 9.433], [5.954, 0.765, 14.314], [11.323, 1.257, 13.876], [3.889, 0.977, 3.039], [2.307, 4.528, 9.938], [0.108, 5.58, 2.204], [7.059, 11.26, 14.144], [12.174, 9.649, 12.066], [8.504, 10.238, 11.018], [9.143, 6.971, 1.602], [1.431, 7.916, 7.309], [12.807, 7.245, 11.857], [6.913, 9.459, 9.313], [2.071, 8.359, 10.859], [13.716, 9.13, 8.143], [0.318, 10.024, 10.218]], "Sb": [[2.168, 2.37, 7.068], [7.05, 1.845, 5.571], [1.549, 6.735, 13.181], [9.269, 13.067, 8.777], [0.808, 0.73, 0.256], [7.27, 3.436, 2.129], [11.55, 11.93, 6.087], [9.717, 11.623, 0.232], [5.1, 7.444, 10.278], [0.072, 4.107, 13.098], [9.862, 1.981, 11.651], [13.291, 13.497, 7.844], [6.224, 3.372, 11.028], [10.414, 6.079, 12.51], [0.625, 1.989, 10.516], [12.619, 6.828, 9.169], [8.951, 5.017, 8.884], [12.101, 9.575, 2.584], [10.551, 2.119, 6.572], [10.968, 8.115, 4.869], [7.528, 8.791, 13.094], [8.553, 8.473, 7.399], [9.68, 0.107, 3.246], [13.348, 1.377, 5.985], [5.467, 13.158, 10.385], [13.576, 4.663, 4.577], [2.686, 5.024, 2.784], [0.079, 10.536, 13.387], [5.73, 10.899, 3.73], [2.146, 11.58, 8.994], [0.527, 12.728, 3.433], [3.216, 8.874, 1.488], [12.038, 13.282, 12.606], [4.098, 13.435, 5.024]], "Se": [[3.604, 5.322, 11.749], [5.158, 2.936, 0.663], [5.022, 8.884, 12.44], [10.841, 4.643, 6.952], [5.906, 9.007, 5.545], [3.596, 6.252, 0.398], [3.471, 11.697, 11.196], [8.104, 3.319, 12.922], [1.646, 4.719, 5.472], [6.007, 3.913, 4.396], [4.845, 0.856, 12.22], [10.66, 9.188, 13.913], [6.032, 8.878, 1.98], [3.176, 10.82, 3.494], [0.104, 13.846, 11.826], [13.318, 7.108, 5.429], [10.831, 5.482, 0.685], [10.655, 10.939, 8.491], [3.209, 9.44, 7.806], [10.024, 7.673, 9.467], [13.546, 3.605, 1.138], [0.319, 8.496, 0.692], [7.284, 6.19, 7.231], [1.543, 1.294, 2.807], [2.201, 2.636, 13.367], [9.828, 10.992, 2.784], [1.617, 13.188, 5.805], [14.206, 3.204, 8.165], [11.434, 0.178, 9.36], [2.51, 0.792, 9.345], [3.823, 4.175, 8.175], [11.487, 4.013, 11.205], [4.977, 0.8, 6.839], [2.562, 13.156, 0.073], [10.102, 2.565, 3.979], [13.909, 10.373, 4.332], [9.287, 0.523, 0.619], [12.584, 13.949, 4.024], [9.455, 6.249, 3.884], [7.06, 5.839, 1.122], [6.197, 11.423, 8.258], [6.977, 0.307, 3.427], [9.303, 13.372, 6.172], [7.116, 6.056, 11.128], [7.576, 2.521, 8.98], [13.027, 12.196, 0.543]]}}, "run_times": ["melt and quench on a learned NEP in LAMMPS, and an anneal on PET-MAD-S 1.6, 6 runs (100 atoms): 1,085 to 1,165 s each on 4 vCPUs (AMD EPYC).", "r²SCAN+rVV10 relaxation in VASP, 6 runs (100 atoms): 629 to 1,639 s each on 16 vCPUs (AMD EPYC, Intel Xeon).", "r²SCAN response to a field in VASP, 4 runs (100 atoms): 1,336 to 2,463 s each on 16 vCPUs (AMD EPYC).", "r²SCAN+rVV10 force constants in VASP, 4 runs (100 atoms): 361 to 619 s each on 16 vCPUs (AMD EPYC).", "r²SCAN+rVV10 elastic constants in VASP, 6 runs (100 atoms): 469 to 1,811 s each on 16 vCPUs (AMD EPYC, Intel Xeon).", "HSE06 levels in VASP, 4 runs (100 atoms): 139 to 231 s each on 16 vCPUs (AMD EPYC).", "r²SCAN optical spectrum in VASP, 4 runs (100 atoms): 389 to 583 s each on 16 vCPUs (AMD EPYC)."]}